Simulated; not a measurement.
{"formula": "Cs2TcI5Br", "space_group": "I4mm", "property": "relaxed structure and formation energy", "method": {"name": "r²SCAN+rVV10", "program": "dft"}, "notes": ["A learned potential took the relaxation's first steps, and DFT finished it. No distortion of lower symmetry was looked for, except any that an order of spins or orbitals brings, so the crystal may be unstable against one.", "The values with spin–orbit coupling rest on a further run, with no atom moved and the spins started along c. All the others leave it out.", "The hull is built from a list of measured and predicted phases of these elements, in the same method. Most of those were relaxed by a learned potential and then loosely by DFT, which in a few left the potential's cell as it was.", "In our tests the cohesive energies of 22 transition metals missed by 0.4 eV per atom on average, and a compound carries its elements' errors in proportion.", "The density takes Tc's mass number as 98.", "A label such as I1 counts that element's sites, in the structure's order.", "The formation energy is relative to bcc Cs, hcp Tc, solid I₂ and solid Br₂.", "Our list of phases has no other structure of this formula, so none was compared.", "Technetium has no stable isotope, so this crystal is radioactive.", "Its gap is called direct or indirect in the zone of the magnetic cell, which is twice as large as the crystal's primitive cell and folds its bands.", "Without a U, the gap in r²SCAN+rVV10 of a compound with moments on an open d shell can be several times too narrow.", "With spin–orbit coupling a gap in r²SCAN+rVV10 is usually too narrow, so it needn't be nearer the real one than the gap without.", "r²SCAN+rVV10 can choose the wrong magnetic order, or give one to a crystal that really has none."], "values": {"formation_energy_eV_per_atom": -1.056, "energy_above_hull_meV_per_atom": 6, "cohesive_energy_eV_per_atom": 2.94, "band_gap_eV": 1.14, "gap_is_direct": true, "least_direct_gap_eV": 1.14, "density_g_per_cm3": 4.98, "volume_Å3_per_atom": 39.96, "magnetic_order": "antiferromagnetic", "kind_of_order_is_decided_in_this_method": true, "net_moment_μB_per_formula_unit": 0.0, "formation_energy_with_spin_orbit_eV_per_atom": -1.046, "band_gap_with_spin_orbit_eV": 1.0, "dimensions_of_bonding": 3, "is_polar": true, "nearest_neighbours_Å": {"Tc–Br": 2.54, "Tc–I": 2.73, "Cs–I": 3.99}, "neighbours": {"Cs": "10 I (8 at 3.99 and 2 at 4.00 Å) and 2 Br at 4.00 Å [CsI₁₀Br₂ cuboctahedron]", "Tc": "1 Br at 2.54 Å and 5 I (1 at 2.73 and 4 at 2.75 Å) [TcBrI₅ octahedron]", "I1": "1 Tc at 2.73 Å and 4 Cs at 4.00 Å", "I2": "1 Tc at 2.75 Å and 4 Cs at 3.99 Å", "Br": "1 Tc at 2.54 Å and 4 Cs at 4.00 Å"}, "lowest_mixture_of_other_formulas": [{"formula": "Cs2TcI6", "space_group": "Fm-3m", "share_of_atoms": 0.833, "formation_energy_eV_per_atom": -1.001, "structure_is_from": "the Materials Project"}, {"formula": "Cs2TcBr6", "space_group": "Fm-3m", "share_of_atoms": 0.167, "formation_energy_eV_per_atom": -1.366, "structure_is_by_analogy": true}], "energy_above_that_mixture_meV_per_atom": 6}, "structure": {"cell": {"a": 7.991, "c": 11.266}, "sites": [["Cs", "4b", 0, 0.5, 0], ["Tc", "2a", 0, 0, 0.248], ["I", "2a", 0, 0, 0.4904], ["I", "8c", 0.2429, 0.2429, 0.2497], ["Br", "2a", 0, 0, 0.0226]], "relaxed_in": "r²SCAN+rVV10", "before_relaxation": {"source": "a calculated one from the Alexandria database", "space_group": "I4mm", "cell": {"a": 8.223, "c": 11.809}, "sites": [["Cs", "4b", 0, 0.5, 0], ["Tc", "2a", 0, 0, 0.2485], ["I", "2a", 0, 0, 0.4815], ["I", "8c", 0.2373, 0.2373, 0.2492], ["Br", "2a", 0, 0, 0.0323]]}}, "notes_on_the_results": {"on_the_method": {"known_error": "On compounds with a large volume per atom in our tests, it missed measured formation enthalpies by 0.06 eV per atom and volumes by 1.7% on average. Its competing phases and elements may have used any of our builds. Put on one zero, their energies agreed within 0.13 meV per atom in nine of ten, but about one magnetic run in fifty ended in another state."}}, "run_times": {"relaxation_and_ground_state": ["The learned potential PET-MAD, first guess at the structure, which DFT may not use (9 atoms): 16 s on 4 vCPUs (AMD EPYC).", "r²SCAN+rVV10 single point, 7 runs: from 10 s (9 atoms, 45 k-points, light settings) to 41 s (9 atoms, 128 k-points, spin-polarised) on 4 vCPUs (Intel Xeon), summing to 2.5 min.", "r²SCAN+rVV10 single point (18 atoms, 32 k-points, spin-polarised, light settings): 15 s on 16 vCPUs (Intel Xeon).", "r²SCAN+rVV10 relaxation, 4 runs (spin-polarised): from 8 s (9 atoms, 5×5×5 k-mesh, 2 steps) to 74 s (18 atoms, 64 k-points, 4 steps) on 16 vCPUs, summing to 2.1 min.", "r²SCAN+rVV10 single point with band energies, 3 runs (18 atoms, spin-polarised): from 20 s (8 k-points, bands at 11 k-points) to 89 s (64 k-points, bands at 40 k-points) on 16 vCPUs (Intel Xeon), summing to 3.0 min.", "r²SCAN+rVV10+SOC single point with band energies, 2 runs (18 atoms, 8 k-points): 63 s (with a search for the band edges over many further k-points) and 70 s (bands at 11 k-points) on 16 vCPUs (Intel Xeon).", "Together these used 2.2 vCPU-hours."]}}